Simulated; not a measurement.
{"formula": "BaS", "space_group": "Fm-3m", "property": "point defect", "of": {"defect": "interstitial S"}, "method": {"name": "r²SCAN+rVV10 supercell at one k-point, searched from several starting structures in PBEsol, corrected for its size, and set against HSE06's band edges", "program": "VASP 6.6.1, with our DFT code for the band edges and the permittivity, and pydefect 0.10.1 for the correction"}, "notes": ["Charges from +2 to −2 were calculated, in a supercell of 54 atoms whose images lie 13.6 Å apart. There, at one mean-value k-point, away from Γ, VASP relaxed 13 defect structures with PBEsol, and then, with r²SCAN+rVV10, the best at each charge that the defect held. A relaxation stops, often at its first step in the second functional, once it is predicted to gain under 4 meV more in the first or 8 meV in the second, and that gain is counted. One that runs out of steps may have up to 50 meV left. The size correction (after Kumagai and Oba) uses a static permittivity of 12.7.", "The remaining notes are on the crystal's structure and ground state.", "The gap in r²SCAN+rVV10 is typically 20 to 30% too narrow, by our tests."], "caution": "Some of these results are doubtful; see the notes after them.", "values": {"host_band_gap_eV": 3.12, "stable_charges": [2, 0, -2], "further_charges_may_be_stable": true, "transition_levels": [{"charges": "+2/0", "above_valence_band_eV": 0.51, "below_conduction_band_eV": 2.61}, {"charges": "0/-2", "above_valence_band_eV": 2.79, "below_conduction_band_eV": 0.33}], "formation_energy_with_fermi_level_at_valence_band_top_eV": {"+2": 0.33, "+1": 0.89, "0": 1.36, "-2": 6.94}, "formation_energy_with_fermi_level_in_mid_gap_eV": 1.36, "growth_for_these_energies": {"favours_the_defect": "most", "chemical_potentials_from_elements_at_0_K_eV": {"S": -0.19}, "in_equilibrium_with": ["solid BaS₃ from the Materials Project"]}, "opposite_growth": {"chemical_potentials_from_elements_at_0_K_eV": {"S": -4.9}, "in_equilibrium_with": ["elemental Ba"], "adds_to_formation_energy_eV": 4.7}}, "structure": {"cell": {"a": 6.392}, "sites": [["Ba", "4a", 0, 0, 0], ["S", "4b", 0.5, 0.5, 0.5]], "relaxed_in": "r²SCAN+rVV10", "starting_structure": "a measured one from the Crystallography Open Database"}, "ground_state": {"method": "r²SCAN+rVV10", "program": "our DFT code", "energy_above_hull_meV_per_atom": 0, "magnetic_order": "none"}, "notes_on_the_results": {"notes": ["Aligned by the mean electrostatic potential, HSE06's valence-band top lies 0.40 eV below r²SCAN+rVV10's, and its conduction-band bottom 0.31 eV above r²SCAN+rVV10's, whose gap is 2.41 eV with the supercell's settings. Unless it is said below, a deep level stays put while those edges move, so its depth changes by that edge's shift.", "The level (+2/0) takes more than one electron at once, but there the charge +1 lies 0.04 eV higher, so near that a negative U isn't shown. The level (0/−2) takes more than one electron at once (negative U), and there the charge −1 lies 0.29 eV higher with its hole self-trapped (and its self-interaction taken out).", "At a charge of −2, it has 4 Ba at 2.82 Å and 4 S at 3.15 to 3.19 Å. At a charge of 0, it has 1 S at 2.10 Å. At a charge of +2, it has 2 S at 2.12 Å.", "From its element at 0 K, whatever else that would form, it costs 0.19 eV less.", "The following capture's numbers are only for information, and aren't settled, since one of its two states is never stable. At a charge of −1 the defect can capture an electron from the conduction-band bottom, which frees 0.62 eV. The atoms then move, by 4.6 amu^½ Å in mass-weighted distance, and give 0.68 eV to phonons, which is more than that, so it gives off no light. Of that relaxation, 0.15 eV is the correction for the cell's size, mostly for the ions' polarisation beyond it. The motion and its forces are only those within the cell. By the forces that set off that motion, the phonons' mean energy is 29 meV, and so the Huang–Rhys factor is 23. The two states' parabolas cross 0.00 eV up, which is the classical barrier to capture without light. Any error in HSE06's gap passes into these energies. This capture is at the level (−1/−2), 2.50 eV above the valence-band top and 0.62 eV below the conduction-band bottom. That isn't among the levels above, since the state at a charge of −1 misses being stable by 0.29 eV where it comes nearest. In that state the hole traps itself. It is shared by two S, which close from 3.18 to 2.67 Å and hold 41% and 30% of its orbital.", "With the Fermi level at the valence-band top, the formation energy is 4.44 eV at a charge of −1. By these runs that charge is never stable.", "Only the nearest neighbours are listed, so longer bonds may be left out. HSE06 often makes so wide a gap too narrow, by a few tenths of an eV or, in the widest, by over 2 eV, so levels may lie further from one edge or both than is given, and one just inside the true gap may be missed. The edges' error also passes into the formation energies of charged states, and of those with a shallow or localised carrier."], "on_the_method": {"known_error": "This sort of defect wasn't checked systematically, but donors' levels deeper than 0.1 eV were 0.4 eV from measured ones on average, and anion vacancies' 0.6 eV; formation energies were 0.5 eV off for Schottky and Frenkel pairs, nearly all in halides, and a like calculation of neutral oxygen vacancies was 0.8 eV off."}}, "run_times": {"this_property": ["Our DFT code, r²SCAN single point, 2 runs (2 atoms): 4 s (5×5×5 k-mesh) and 4 s (8×8×8 k-mesh) on 4 vCPUs (AMD EPYC).", "Our DFT code, r²SCAN single point with band energies, 3 runs (2 atoms, 5×5×5 k-mesh): from 3 s (bands at 6 k-points) to 5 s (bands at 47 k-points) on 4 vCPUs (AMD EPYC), summing to 12 s.", "Our DFT code, HSE06 single point with band energies (2 atoms, 5×5×5 k-mesh, bands at 2 k-points): 10 s on 16 vCPUs (Intel Xeon).", "Our DFT code, r²SCAN single point with band energies (2 atoms, 7×7×7 k-mesh, bands at 4 k-points): 4 s on 4 vCPUs (Intel Xeon).", "Our DFT code, r²SCAN DFPT Γ-point phonons, permittivity and Born charges with their ground state (2 atoms, 6×6×6 k-mesh, further k-points of its own for the field's response): 11 s on 4 vCPUs (Intel Xeon).", "pydefect, finite-size charge corrections, 20 runs: 1 to 3 s each on 4 vCPUs, summing to 40 s.", "Its runs, timed or not, include those on the perfect crystal, and any on an element, but not those behind its hull of competing phases."]}}